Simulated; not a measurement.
{"reaction": "[Co(C₂H₄NO₂)(H₂O)₄]⁺ + C₂H₄NO₂⁻ ⇌ [Co(C₂H₄NO₂)₂(H₂O)₂] + 2 H₂O", "what": "Binding of C₂H₄NO₂⁻, to give Co(II) with 2 × glycinate, at a net charge of 0", "ligand": {"name": "glycinate", "as_a_neutral_molecule": "C₂H₅NO₂", "SMILES_without_its_movable_protons,_and_with_its_donors_numbered": "[NH2:1]CC([O-:2])=[O:3]"}, "about": "An equilibrium in water at 25 °C and infinite dilution, of the sort that decides what wet etches, cleans and polishes dissolve and keep in solution. A complex here has one central atom, and is given in its lowest form found, with whatever number of bound waters that has. Ions and ligands are crossed to fill series, so many of these species would really precipitate, polymerise or react further, or form too slowly to be seen, and none of that is considered.", "series": ["Binding of C₂H₄NO₂⁻, to give M(II) with 2 × glycinate, at a net charge of 0", "Binding of L, with a charge of −1, to give Co(II) with 2 × L, at a net charge of 0", "Binding of C₂H₄NO₂⁻, to give Co(II) with n × glycinate, at a net charge of +2 − n"], "method": {"solvent": "There are two models of the water, both inside a continuum. The fuller one gives each solute 12 explicit outer waters, beyond any that are bound to its centre. The other has no outer waters. The continuum has no hydrogen bonds, and hydrates small or highly charged ions too weakly, so without outer waters a reaction that neutralises charge is often too favourable by many powers of ten.", "structures": "The learned potential OrbMol-v2, with a cheap continuum and corrections from DFT, searched the number of bound waters, the donors, the protons' places, the shape and the conformation. The lowest forms were then relaxed in B3LYP-D4 by PySCF, in C-PCM water with SMD's radii, with def2-SVP on H to F, def2-TZVP on heavier atoms (less the main groups' f functions), and diffuse functions on N, chalcogens and halogens. They were ranked by their free energy in ωB97M-V, the main method, less 8 kJ/mol for each bound water, which is our estimate of its gain from outer waters. The lowest was given outer waters, as were any close second and any likely form with one or two more bound waters, which may last only among outer ones. The lowest of those was then taken, by that method and the potential's vibrations, or by DFT's own where those were in doubt. It's used in every method. The model with no outer waters uses the form from which that cluster was begun, which needn't be its own lowest. Except under its clusters, a species is described below as it is with no outer waters.", "outer_waters": "The learned potential searched about 250 arrangements of the outer waters on that form, and B3LYP-D4 relaxed the whole of the likeliest cluster in which the solute keeps its protons and ligands. Its vibrations are from one-sided differences of DFT's forces, less the potential's estimate of their anharmonic error. A solute X has the chemical potential of X(H₂O)₁₂, less that of (H₂O)₁₂ at a twelfth of the liquid's concentration. One minimum so stands for the liquid's many arrangements. Bound waters may come off as it relaxes, which leaves more than 12 outer ones, and those further ones are subtracted at water's own chemical potential. The solute's conformation isn't searched again among the waters, so it may keep an inner hydrogen bond that they would really open. A free ligand, or an ion with only water's ligands, usually has the mean of two or three independent searches. Any CCSD(T) value with outer waters is ωB97M-V's, plus what CCSD(T) changes in the reaction without them, in which each proton is for this counted as H₃O⁺ less H₂O. There is none if a species has another form among the waters.", "free_energies": "All methods share the terms for nuclear motion: a rigid rotor with B3LYP-D4's unscaled harmonic vibrations, from differences of its forces, with Grimme's free-rotor entropy for modes under about 100 cm⁻¹. Small imaginary wavenumbers, which waters' nearly free turns often give, count as real. The terms include the spin's multiplicity and the symmetry number, which for a complex and its clusters is that of its donors on the nearest ideal polyhedron, halved if it's chiral and its ligand isn't. A linear complex has the whole molecule's, if that is larger. Other forms, conformers and orbital degeneracy aren't counted. Solutes are at 1 mol/L, and water is the pure liquid.", "energies": "Final energies are single points by PySCF, in the def2-TZVPD basis with density fitting, in SMD's continuum of water at 25 °C, with SMD18's radii for Br and I and at least 2 Å for each metal. Elements past Kr have def2's scalar-relativistic core potentials, and there is no other relativity, no spin–orbit coupling and no counterpoise correction. The second continuum is C-PCM, with 1.2 times the van der Waals radii (1.32 Å for H, and at least 2.4 Å for metals) and no surface tensions. The values in a vacuum are on the same structures. There most ions with two or more negative charges don't bind their last electrons, which only the basis holds in. Open shells are unrestricted. Several fillings of the centre's open shell were tried where its levels lie close.", "water": "With outer waters, a water molecule's chemical potential is the step from (H₂O)₁₂ to (H₂O)₁₃, by the means of about 16 searches of each. Without them, it's that of one molecule in the continuum, at 55.34 mol/L.", "properties": "Charges, spins and Wiberg's bond orders are of ωB97M-V's orbitals in SMD, in intrinsic atomic orbitals that are built on the free atoms' Hartree–Fock orbitals. The frontier levels are that calculation's too, where the lowest empty one is often a diffuse state, and the dipole is about the centre of mass.", "tests": "Of 464 species that were searched again with twice the starts, 13 came out over 14 kJ/mol lower with outer waters, which is 2.5 powers of ten in a constant, and 13 as much higher. The largest fall was 25 kJ/mol. Of 925 searches of outer waters on ions that had several, 1 ended over 25 kJ/mol above their middle one, or the lower of two. Such a stray is left out, but wouldn't be noticed in a complex with a ligand, which nearly always has only one. In 189 reactions with no outer waters, ωB97M-V/def2-QZVPPD was 2.9 kJ/mol from the main method on average (4.2% of their free energies' mean size). In 189 reactions with no outer waters, ωB97M-V by Psi4 was 0.9 kJ/mol from the main method on average (1.3% of their free energies' mean size).", "runs": "The runs below include those on rival forms, whose warnings needn't apply to the forms that are used."}, "results": [{"model": "with 12 outer waters", "equation": "[Co(C₂H₄NO₂)(H₂O)₄]⁺ + C₂H₄NO₂⁻ ⇌ [Co(C₂H₄NO₂)₂(H₂O)₂] + 2 H₂O", "known_error": "Against 553 binding constants that were measured, or follow from measured constants, ωB97M-V's values with 12 outer waters were 2.5 powers of ten off on average (50% of their mean size), with a mean error of +1.8. The other methods' average misses were: PBE0-D3(BJ) 3.3, r²SCAN-D4 2.9, CCSD(T) 2.5 (on 131). Between like-charged cases that differ only in the ion or the ligand, the 2741 changes were off by 67% of their measured mean size, and 92% of the 1754 of a power of ten or more had the right sign. Within one oxidation state, the 2708 changes were off by 67% of their measured mean size, and 92% of the 1736 of a power of ten or more had the right sign. The check of ωB97M-V, whose marks were 2 powers of ten, 50% and 85%, was missed. For the 172 with a ligand that we class, like this one, as binding by two donors, the mean error was +2.3, with a standard deviation of 1.8. For the 47 with this case's charges, the mean error was +0.0, with a standard deviation of 2.1. For the 52 with this ion, the mean error was +2.8, with a standard deviation of 2.4. For the 20 with this ligand, the mean error was +0.5, with a standard deviation of 1.9.", "scatter": "Independent searches of one solute's outer waters scatter by about 6 kJ/mol, which here is a standard deviation of about 1.5 in the value.", "log₁₀ K of binding": {"ωB97M-V": 5.4, "PBE0-D3(BJ)": 6.0, "r²SCAN-D4": 4.9}, "agreement": "The 3 methods agree in sign, and span 1.1, or 20% of ωB97M-V's value. They share the structures and the model of the water, whose errors aren't in that spread."}, {"model": "with no outer waters", "equation": "[Co(C₂H₄NO₂)(H₂O)₄]⁺ + C₂H₄NO₂⁻ ⇌ [Co(C₂H₄NO₂)₂(H₂O)₂] + 2 H₂O", "known_error": "Against 553 binding constants that were measured, or follow from measured constants, ωB97M-V's values with no outer waters were 9.3 powers of ten off on average (185% of their mean size), with a mean error of +9.3. The other methods' average misses were: PBE0-D3(BJ) 10.0, r²SCAN-D4 10.1, LC-ωPBE-D3(BJ) 10.4, CCSD(T) 9.1 (on 188). Between like-charged cases that differ only in the ion or the ligand, the 2741 changes were off by 121% of their measured mean size, and 93% of the 1754 of a power of ten or more had the right sign. Within one oxidation state, the 2708 changes were off by 120% of their measured mean size, and 93% of the 1736 of a power of ten or more had the right sign. The check of ωB97M-V, whose marks were 2 powers of ten, 50% and 85%, was missed. For the 172 with a ligand that we class, like this one, as binding by two donors, the mean error was +9.8, with a standard deviation of 4.6. For the 47 with this case's charges, the mean error was +7.4, with a standard deviation of 4.2. For the 52 with this ion, the mean error was +7.8, with a standard deviation of 5.1. For the 20 with this ligand, the mean error was +7.0, with a standard deviation of 3.0.", "log₁₀ K of binding": {"ωB97M-V": 9.7, "PBE0-D3(BJ)": 10.1, "r²SCAN-D4": 9.9, "LC-ωPBE-D3(BJ)": 11.0}, "agreement": "The 4 methods agree in sign, and span 1.3, or 13% of ωB97M-V's value. They share the structures and the model of the water, whose errors aren't in that spread.", "in_another_continuum": {"ωB97M-V in C-PCM": 13.1}}], "free_energy's_parts_kJ_per_mol": {"ωB97M-V energy in a vacuum": -467.4, "ωB97M-V SMD solvation": 413.8, "B3LYP-D4 nuclear motion, with spin and symmetry": -1.9, "total with no outer waters": -55.5, "ωB97M-V change to the model with outer waters": 24.8, "total with 12 outer waters": -30.7}, "species": [{"species": "[Co(C₂H₄NO₂)(H₂O)₄]⁺", "spin": "quartet", "spins_tried": ["quartet"], "ωB97M-V_⟨S²⟩": 3.755, "coordination_number": 6, "shape": "octahedral", "opposite_each_other": ["H₂O and H₂O", "H₂O and amine N of C₂H₄NO₂", "H₂O and carboxyl O of C₂H₄NO₂"], "bonds_to_the_centre": [{"donor": "carboxyl O of C₂H₄NO₂", "B3LYP-D4_lengths_Å": [2.068], "ωB97M-V_bond_orders": [0.2]}, {"donor": "amine N of C₂H₄NO₂", "B3LYP-D4_lengths_Å": [2.127], "ωB97M-V_bond_orders": [0.21]}, {"donor": "H₂O", "B3LYP-D4_lengths_Å": [2.133, 2.152, 2.154, 2.162], "ωB97M-V_bond_orders": [0.15, 0.15, 0.14, 0.14]}], "ωB97M-V_charges_e": {"Co": 1.41, "C₂H₄NO₂": -0.74, "H₂O, on average": 0.08}, "ωB97M-V_spin_on_the_centre": 2.78, "most_positive_proton": {"on": "O", "ωB97M-V_charge_e": 0.434, "B3LYP-D4_bond_length_Å": 0.971}, "ωB97M-V_levels_eV": {"highest filled": -9.597, "lowest empty": 0.492}, "ωB97M-V_dipole_D": 17.6, "ωB97M-V_SMD_solvation_energy_kJ_per_mol": -423.2, "B3LYP-D4_zero_point_energy_kJ_per_mol": 440.0, "symmetry_number": 1, "searched": {"relaxations by the learned potential": 704, "constitutions ranked by DFT": 112, "forms that DFT began to relax": 20}, "other_forms": [{"form": "[Co(C₂H₄NO₂)(H₂O)₃]⁺", "spin": "quartet", "shape": "trigonal bipyramidal", "donors": {"amine N of C₂H₄NO₂": 1, "carboxyl O of C₂H₄NO₂": 1, "H₂O": 3}, "free_energy_above_it_with_no_outer_waters_kJ_per_mol": {"ωB97M-V": 18.1, "PBE0-D3(BJ)": 13.0, "r²SCAN-D4": 17.6, "LC-ωPBE-D3(BJ)": 11.8}}, {"form": "[Co(C₂H₄NO₂)(H₂O)₅]⁺", "spin": "quartet", "shape": "octahedral", "donors": {"carboxyl O of C₂H₄NO₂": 1, "H₂O": 5}, "free_energy_above_it_with_no_outer_waters_kJ_per_mol": {"ωB97M-V": 40.9, "PBE0-D3(BJ)": 40.3, "r²SCAN-D4": 34.5, "LC-ωPBE-D3(BJ)": 48.9}}], "its_clusters_with_outer_waters": [{"hydrogen_bonds_given_to_the_outer_waters": 10, "hydrogen_bonds_taken_from_them": 5, "ωB97M-V_charge_on_them_e": 0.24, "B3LYP-D4_bonds_to_the_centre_Å": {"carboxyl O of C₂H₄NO₂": [2.103], "amine N of C₂H₄NO₂": [2.133], "H₂O": [2.136, 2.143, 2.186, 2.201]}, "ωB97M-V_chemical_potential_less_that_with_no_outer_waters_kJ_per_mol": -14.7}]}, {"species": "C₂H₄NO₂⁻", "spin": "singlet", "most_positive_proton": {"on": "N", "ωB97M-V_charge_e": 0.298, "B3LYP-D4_bond_length_Å": 1.021}, "ωB97M-V_most_negative_donor's_charge_e": -0.8, "ωB97M-V_levels_eV": {"highest filled": -9.152, "lowest empty": 1.204}, "ωB97M-V_dipole_D": 8.14, "ωB97M-V_SMD_solvation_energy_kJ_per_mol": -314.9, "B3LYP-D4_zero_point_energy_kJ_per_mol": 174.2, "symmetry_number": 1, "searched": {"relaxations by the learned potential": 132, "constitutions ranked by DFT": 1, "forms that DFT began to relax": 1}, "its_clusters_with_outer_waters": [{"hydrogen_bonds_given_to_the_outer_waters": 0, "hydrogen_bonds_taken_from_them": 6, "ωB97M-V_charge_on_them_e": -0.44, "ωB97M-V_chemical_potential_less_that_with_no_outer_waters_kJ_per_mol": -21.5}, {"hydrogen_bonds_given_to_the_outer_waters": 0, "hydrogen_bonds_taken_from_them": 6, "ωB97M-V_charge_on_them_e": -0.46, "ωB97M-V_chemical_potential_less_that_with_no_outer_waters_kJ_per_mol": -17.7}, {"hydrogen_bonds_given_to_the_outer_waters": 0, "hydrogen_bonds_taken_from_them": 5, "ωB97M-V_charge_on_them_e": -0.42, "ωB97M-V_chemical_potential_less_that_with_no_outer_waters_kJ_per_mol": -10.9}]}, {"species": "[Co(C₂H₄NO₂)₂(H₂O)₂]", "spin": "quartet", "spins_tried": ["quartet"], "ωB97M-V_⟨S²⟩": 3.755, "coordination_number": 6, "shape": "octahedral", "opposite_each_other": ["H₂O and carboxyl O of C₂H₄NO₂", "H₂O and carboxyl O of C₂H₄NO₂", "amine N of C₂H₄NO₂ and amine N of C₂H₄NO₂"], "bonds_to_the_centre": [{"donor": "carboxyl O of C₂H₄NO₂", "B3LYP-D4_lengths_Å": [2.092, 2.095], "ωB97M-V_bond_orders": [0.18, 0.18]}, {"donor": "amine N of C₂H₄NO₂", "B3LYP-D4_lengths_Å": [2.137, 2.141], "ωB97M-V_bond_orders": [0.2, 0.2]}, {"donor": "H₂O", "B3LYP-D4_lengths_Å": [2.188, 2.198], "ωB97M-V_bond_orders": [0.13, 0.13]}], "ωB97M-V_charges_e": {"Co": 1.38, "C₂H₄NO₂, on average": -0.76, "H₂O, on average": 0.08}, "ωB97M-V_spin_on_the_centre": 2.77, "most_positive_proton": {"on": "O", "ωB97M-V_charge_e": 0.429, "B3LYP-D4_bond_length_Å": 0.971}, "ωB97M-V_levels_eV": {"highest filled": -9.022, "lowest empty": 0.653}, "ωB97M-V_dipole_D": 22.04, "ωB97M-V_SMD_solvation_energy_kJ_per_mol": -262.7, "B3LYP-D4_zero_point_energy_kJ_per_mol": 494.6, "symmetry_number": 1.0, "searched": {"relaxations by the learned potential": 264, "constitutions ranked by DFT": 32, "forms that DFT began to relax": 9}, "other_forms": [{"form": "[Co(C₂H₄NO₂)₂(H₂O)]", "spin": "quartet", "shape": "trigonal bipyramidal", "donors": {"amine N of C₂H₄NO₂": 2, "carboxyl O of C₂H₄NO₂": 2, "H₂O": 1}, "free_energy_above_it_with_no_outer_waters_kJ_per_mol": {"ωB97M-V": 7.9, "PBE0-D3(BJ)": 1.1, "r²SCAN-D4": 5.8, "LC-ωPBE-D3(BJ)": 0.6}}, {"form": "[Co(C₂H₄NO₂)₂(H₂O)₃]", "spin": "quartet", "shape": "octahedral", "donors": {"amine N of C₂H₄NO₂": 2, "carboxyl O of C₂H₄NO₂": 1, "H₂O": 3}, "free_energy_above_it_with_no_outer_waters_kJ_per_mol": {"ωB97M-V": 28.5, "PBE0-D3(BJ)": 26.1, "r²SCAN-D4": 24.9, "LC-ωPBE-D3(BJ)": 31.9}}], "B3LYP-D4_harmonic_wavenumbers_cm⁻¹": "32 57 65 71 89 106 119 125 127 134 143 151 160 206 232 238 248 284 308 390 398 409 414 483 490 508 534 555 557 587 589 718 719 905 906 933 935 1042 1044 1077 1078 1157 1158 1310 1312 1353 1354 1399 1400 1436 1438 1580 1582 1589 1590 1606 1616 3062 3062 3118 3118 3489 3492 3559 3562 3754 3756 3830 3833", "B3LYP-D4_atoms_Å": "Co 0.000 0.000 0.000; N -1.658 -1.271 -0.450; C -2.721 -0.971 0.522; C -2.651 0.472 1.036; O -1.557 1.107 0.854; O -3.646 0.938 1.627; H -1.980 -1.075 -1.401; H -1.421 -2.264 -0.429; H -2.591 -1.620 1.402; H -3.729 -1.161 0.122; N 1.530 1.275 0.787; C 1.633 1.003 2.229; C 1.236 -0.436 2.576; O 0.565 -1.084 1.701; O 1.557 -0.887 3.694; H 2.416 1.068 0.322; H 1.348 2.267 0.622; H 0.929 1.658 2.766; H 2.638 1.205 2.629; O -0.157 1.182 -1.834; O 1.300 -1.257 -1.250; H 0.131 2.106 -1.757; H 0.341 0.823 -2.585; H 2.182 -0.879 -1.402; H 1.466 -2.124 -0.847", "its_clusters_with_outer_waters": [{"hydrogen_bonds_given_to_the_outer_waters": 5, "hydrogen_bonds_taken_from_them": 6, "ωB97M-V_charge_on_them_e": -0.09, "B3LYP-D4_bonds_to_the_centre_Å": {"carboxyl O of C₂H₄NO₂": [2.101, 2.116], "amine N of C₂H₄NO₂": [2.148, 2.155], "H₂O": [2.153, 2.169]}, "ωB97M-V_chemical_potential_less_that_with_no_outer_waters_kJ_per_mol": -24.7}], "the_first_cluster's_B3LYP-D4_atoms_Å": "Co 0.000 0.000 0.000; N -1.777 -0.917 -0.805; C -2.893 -0.443 0.024; C -2.615 0.948 0.588; O -1.485 1.466 0.354; O -3.511 1.511 1.274; H -1.889 -0.602 -1.770; H -1.775 -1.939 -0.840; H -3.027 -1.123 0.878; H -3.851 -0.415 -0.520; N 1.368 1.120 1.220; C 0.935 1.011 2.621; C 0.058 -0.212 2.887; O -0.365 -0.869 1.878; O -0.228 -0.490 4.072; H 2.320 0.771 1.106; H 1.374 2.103 0.938; H 0.323 1.888 2.880; H 1.781 0.991 3.325; O 0.693 0.976 -1.790; O 1.376 -1.578 -0.565; H 0.460 1.942 -1.786; H 0.282 0.564 -2.593; H 2.219 -1.158 -0.855; H 1.599 -2.261 0.124; O 0.131 4.096 1.078; H 0.428 4.987 1.313; H -0.744 3.987 1.528; O 3.291 0.127 -1.528; H 3.700 -0.093 -2.379; H 2.447 0.585 -1.754; O -4.653 -0.125 3.165; H -5.268 -0.725 2.717; H -4.298 0.454 2.447; O -2.710 -1.613 4.514; H -1.824 -1.222 4.320; H -3.359 -1.075 4.003; O 1.832 -3.490 1.284; H 2.168 -4.307 0.886; H 0.883 -3.672 1.501; O 0.189 -2.847 -2.642; H 0.827 -3.403 -3.114; H 0.700 -2.424 -1.904; O -0.852 -3.505 1.660; H -0.790 -2.527 1.801; H -1.438 -3.836 2.383; O -1.637 -4.188 -0.918; H -0.962 -3.822 -1.527; H -1.330 -3.957 -0.011; O -2.284 3.724 2.379; H -2.769 2.959 1.976; H -2.898 4.472 2.323; O -2.525 -4.196 3.734; H -2.663 -3.256 4.029; H -3.394 -4.495 3.425; O 0.067 3.587 -1.609; H 0.086 3.814 -0.644; H 0.715 4.177 -2.022; O -0.441 -0.427 -3.818; H -0.221 -1.340 -3.510; H -0.033 -0.346 -4.693"}], "run_times": ["a search by a learned potential (OrbMol-v2, with a cheap continuum), with single points by B3LYP-D4 in C-PCM water in PySCF, 4 runs (3 to 25 atoms): 18 to 1,016 s each on 8 vCPUs (AMD EPYC).", "relaxation of the likeliest forms by B3LYP-D4 in C-PCM water, in PySCF, 4 runs (25 to 31 atoms): 658 to 3,098 s each on 16 vCPUs (AMD EPYC, Intel Xeon).", "a search by a learned potential (OrbMol-v2, with a cheap continuum), with single points and forces by B3LYP-D4 in C-PCM water in PySCF, 2 runs (28 atoms): 1,451 to 1,731 s each on 8 vCPUs (AMD EPYC).", "relaxation of the likeliest forms by B3LYP-D4 in C-PCM water, in PySCF, 2 runs (3 to 9 atoms): 17 to 30 s each on 4 vCPUs (AMD EPYC).", "vibrations by B3LYP-D4 in C-PCM water, in PySCF, 2 runs (3 to 9 atoms): 5 to 64 s each on 4 vCPUs (AMD EPYC, Intel Xeon).", "def2-TZVPD single points in PySCF, in four functionals in SMD water, and in ωB97M-V also in C-PCM and a vacuum, 12 runs (3 to 25 atoms): 11 to 1,579 s each on 4 vCPUs (AMD EPYC, Intel Xeon).", "vibrations by B3LYP-D4 in C-PCM water, in PySCF, 5 runs (19 to 25 atoms): 388 to 1,270 s each on 16 vCPUs (AMD EPYC, Intel Xeon).", "a search of outer waters by a learned potential (OrbMol-v2, with a cheap continuum), 5 runs (45 to 61 atoms): 724 to 1,472 s each on 32 vCPUs (AMD EPYC, Intel Xeon).", "relaxation with outer waters by B3LYP-D4 in C-PCM water, in PySCF, 2 runs (58 to 61 atoms): 1,062 to 1,588 s each on 32 vCPUs (AMD EPYC).", "vibrations with outer waters by B3LYP-D4 in C-PCM water, in PySCF, 12 runs (45 to 61 atoms): 1,414 to 2,778 s each on 32 vCPUs (AMD EPYC, Intel Xeon).", "def2-TZVPD single points in PySCF, in three functionals in SMD water, 2 runs (58 to 61 atoms): 1,269 to 1,602 s each on 32 vCPUs (AMD EPYC).", "relaxation with outer waters by B3LYP-D4 in C-PCM water, in PySCF, 3 runs (45 atoms): 525 to 1,038 s each on 16 vCPUs (AMD EPYC).", "def2-TZVPD single points in PySCF, in three functionals in SMD water, 3 runs (45 atoms): 602 to 894 s each on 16 vCPUs (AMD EPYC).", "a search by a learned potential (OrbMol-v2, with a cheap continuum), with single points and forces by B3LYP-D4 in C-PCM water in PySCF (31 atoms): 1,408 s on 16 vCPUs (Intel Xeon).", "def2-TZVPD single points in PySCF, in four functionals in SMD water, and in ωB97M-V also in C-PCM and a vacuum (28 atoms): 1,209 s on 8 vCPUs (AMD EPYC).", "vibrations by B3LYP-D4 in C-PCM water, in PySCF (28 atoms): 940 s on 32 vCPUs (Intel Xeon)."]}